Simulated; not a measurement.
{"formula": "Y2Ru2In3", "space_group": "C2/m", "property": "Mössbauer parameters", "of": {"nucleus": "99Ru"}, "method": {"name": "r²SCAN", "program": "dft", "known_error": "In our tests its isomer shifts missed 11 measured ones by 0.06 mm/s on average, of a range of 1.9."}, "notes": ["The parameters are for atoms at rest. Velocities are for the γ ray of 89.4 keV. The coupling is eQVzz, for the excited level's tabulated quadrupole moment Q of +231 mb (Stone, IAEA, INDC(NDS)-0833, 2021).", "The isomer shift is against Ru metal, from the density at the nucleus by a straight line that is fitted to the measured shifts of 11 sites. Four of those are complex ions, which we calculated in salts of our own choice. We haven't compared this nucleus's calculated couplings with measured ones.", "Spin–orbit coupling is left out, which can move the gradients at and beside In. In our tests it moved some heavy elements' by next to nothing, and Bi's in Bi₂Se₃ by over half.", "Where the asymmetry is near 1, the signs and Vzz's axis say little."], "values": {"sites": {"Ru": {"isomer_shift_mm_per_s": -0.36, "quadrupole_coupling_mm_per_s": -0.63, "Vzz_1e21_V_per_m2": -8.07, "asymmetry": 0.86, "Vzz_axis": "towards a neighbouring In"}}}, "structure": {"cell": {"a": 10.011, "b": 4.281, "c": 7.534, "beta": 110.88}, "sites": [["Y", "4i", 0.3484, 0, 0.2101], ["Ru", "4i", 0.363, 0, 0.8058], ["In", "2a", 0, 0, 0], ["In", "4i", 0.1347, 0, 0.4498]], "relaxed_in": "r²SCAN", "starting_structure": "a calculated one from the Alexandria database"}, "ground_state": {"method": "r²SCAN", "program": "dft", "energy_above_hull_meV_per_atom": 35, "magnetic_order": "none"}, "notes_on_the_results": {"notes": ["By Löwdin's projections, Ru's d orbitals hold 7.63 electrons, and dxy + dx²−y² − (dxz + dyz)/2 − dz² is +0.10, with z along the axis of Vzz. These counts move charge from anions to cations, so they compare only between sites with like neighbours, and to about 0.03 electron. A positive imbalance makes Vzz more positive, but uneven p orbitals, which aren't counted, often outweigh it."]}, "run_times": {"this_property": ["r²SCAN single point with electric field gradients, 2 runs (7 atoms): 15 s (1,512 k-points) and 27 s (2,800 k-points) on 16 vCPUs (AMD EPYC).", "r²SCAN single point (7 atoms, 576 k-points): 37 s on 4 vCPUs (AMD EPYC).", "Together these used 14 vCPU-minutes."]}}